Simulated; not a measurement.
{"subject": "A step of wet etching: the Si–N bond of Si(OSiH₃)₂(NH₂)–NHSiH₃, attacked in water by H₃PO₄, with 3 further water molecules", "context": "The cluster is a free molecule that stands for one site of silicon oxynitride, with no lattice to hold it. The etchant is met in hot phosphoric acid. Clusters and etchants are crossed systematically, so this needn't be a workable etch, and one step's rate isn't a film's etch rate.", "cluster_smiles": "N[Si:1](O[SiH3])(O[SiH3])[NH:2][SiH3]", "etchant_smiles": "[OH:3]P(O)(O)=O", "numbered_atoms": "1 is the centre, 2 leaves it, and 3 or an atom like it attacks. Protons on N, O, S and halogens are free to move, so the names are of the starting forms.", "total_charge": 0, "method": {"search": "A learned potential (OrbMol-v2), with a correction for the solvent that we fitted to DFT, searched at random for the complexes, intermediates and saddles, with protons passing directly or by way of the other molecules. It kept only paths on which the named etchant breaks the named bond, though a water may bind the centre too, and which leave the cluster's other bonds whole. So an attack by another of the molecules, on another bond or on a capping group may be faster. Most of that search ran on a quicker network that we taught to copy the potential, which then refined the lowest. All structures are closed shells, so no path by way of radicals, or of the solid's own electrons and holes, was searched.", "structures_and_vibrations": "B3LYP-D4 in PySCF, in a C-PCM continuum of water with SMD's radii (but at least 2 Å for metals), then converged the lowest candidates, followed each saddle downhill to both its ends by relaxations in short steps, and gave the vibrations, by differences of its forces. Its basis is def2-SVP on H to F, and def2-TZVP on heavier atoms without the main groups' f functions, with diffuse functions on N, chalcogens and halogens. Every structure, vibration and energy here is from DFT or beyond. ", "energies": "Final energies are single points by PySCF, in the def2-TZVPD basis with density fitting, in SMD's continuum of water at 25 °C, with SMD18's radii for Br and I and at least 2 Å for each metal. Elements past Kr have def2's scalar-relativistic core potentials, and there is no other relativity, no spin–orbit coupling and no counterpoise correction. The second continuum is C-PCM, with 1.2 times the van der Waals radii (1.32 Å for H, and at least 2.4 Å for metals) and no surface tensions. The values in a vacuum are on the same structures. There most ions with two or more negative charges don't bind their last electrons, which only the basis holds in. CCSD(T) is a composite estimate of its basis limit in a vacuum, with ωB97M-V's solvation energy added: Hartree–Fock in quadruple zeta, MP2's correlation extrapolated from triple and quadruple zeta (both by PySCF), and Psi4's DLPNO-CCSD(T) less its local MP2 in triple zeta, with its normal cut-offs, but for a tight one on pairs and looser ones on triples. The bases are jun-cc-pV(n+d)Z for H, B to F and Al to Cl, cc-pwCVnZ for the d block, and aug-cc-pwCVnZ less its highest diffuse shell for the heavier p block, with core potentials from Cu on. The d block's outer cores and the heavier p block's d shells are correlated, and other cores are frozen. On 14 small reactions of ours, the local approximation was 0.014 eV (0.6% of their mean size) from canonical CCSD(T) on average, and at most 0.04 eV (3%), and bound every complex a little too weakly.", "charges_and_bond_orders": "Charges, Wiberg's bond orders (both in intrinsic atomic orbitals) and frontier levels are ωB97M-V's in SMD. Atoms are numbered by their lines in that point's own structure, and angles are in degrees.", "free_energies": "A free energy adds to each method's energy the zero-point and thermal terms of a rigid rotor and harmonic oscillator, with Grimme's free-rotor entropy for soft modes, at 1 mol/L. Each state is the lowest arrangement that was found for it, with no symmetry number or entropy of conformers, so values are for one bond. Changes of conformer and of hydrogen bonds, the moves of protons away from an intermediate's centre or within the reactants' and products' complexes, and a metal's uptake of water are all taken to be fast.", "barriers_and_rates": "The barrier is the largest rise in free energy along the path, from the separate reactants, their complex, or any intermediate that is reached before that rise's top. B3LYP-D4, with estimated thermal terms, judges which minima off the path are so reached. But where such a minimum seemed deep enough to raise the barrier, and its way in lay within about 30 kJ/mol of that top, ωB97M-V at 25 °C settles it for all methods. Every method's barrier is along the path that is lowest by ωB97M-V, which needn't be its own lowest. Rates are Eyring's, with no tunnelling or recrossing. The continuum is that of pure water at 25 °C at every temperature, which is a rough stand-in for a hot or concentrated bath, and its own entropy is counted in the energy. Bringing molecules together costs a gas's entropy here, so a barrier from the separate reactants probably grows too fast with temperature, by roughly 15 kJ/mol in 100 K, and these rates give no reliable activation energy."}, "known_errors": "These calculations missed their check against measurements, in every method. On 31 measured rates of molecules in water, ωB97M-V's barriers are 13 kJ/mol (17%) off on average, which is over a hundredfold in rate. It orders 49 of 53 clearly different pairs of molecules' rates rightly, but its differences are about as far off as the measured ones are large. Against 19 etch rates of Si, Ge and their compounds, each taken as one site's barrier, it's 27 kJ/mol (30%) off, and orders only 16 of 21 clear pairs rightly, so it doesn't predict selectivities. Its 22 activation energies are 30 kJ/mol (51%) too low on average. No molecule tested an oxidation, fluoride's attack on Si, or any bond of Si or Ge but Si–O, and nothing tested HfO₂, ZrO₂, a low-k film or any III–V compound but AlN. For Si–N bonds, ωB97M-V's barriers are 38 kJ/mol (40%) too low on average against six etch rates of silicon nitride, and they wrongly make it faster than silica in dilute HF. In our own tests, three new searches in place of the one, with an earlier and less thorough way of following them up, moved 102 barriers by 4 kJ/mol (6%) on average, 13 of them by over 10, and by at most 26. Converging and vibrating the structures again in a triple-zeta basis on every atom moved 21 smaller cases' barriers by 1.2 kJ/mol (1.4%) on average, and by at most 4. The forces leave out the grid's response. Adding it, on a finer grid, moved 34 structures' free energies by 0.3 kJ/mol on average (0.4% of a typical barrier), and by at most 3.", "separate_reactants": {"about": "The zero of every level is the cluster alone at 1 mol/L, and the etchant together with its waters at 1 mol/L, each in the continuum.", "cluster": {"centre": "Si2", "centre's_charge": 1.84, "centre's_neighbours": [{"atoms": "Si2–N3", "group": "NH(Si), which leaves", "length_ang": 1.706, "bond_order": 0.78, "charge": -1.2, "hydrogen_bonds_accepted": 0}, {"atoms": "Si2–N1", "group": "NH₂", "length_ang": 1.695, "bond_order": 0.85, "charge": -1.05, "hydrogen_bonds_accepted": 0, "angle_from_the_leaving_atom": 111}, {"atoms": "Si2–O5", "group": "O(Si)", "length_ang": 1.646, "bond_order": 0.68, "charge": -1.02, "hydrogen_bonds_accepted": 0, "angle_from_the_leaving_atom": 103}, {"atoms": "Si2–O7", "group": "O(Si)", "length_ang": 1.642, "bond_order": 0.7, "charge": -1.02, "hydrogen_bonds_accepted": 0, "angle_from_the_leaving_atom": 114}], "highest_filled_eV": -9.885, "lowest_empty_eV": 0.832}, "etchant_with_its_waters": {"molecules": "H₃PO₄ + 3 H₂O", "highest_filled_eV": -11.023, "imaginary_modes_counted_as_real_per_cm": ["14i"]}}, "mechanism": "associative: the centre takes a new group, and the bond breaks afterwards", "lowest_path_found": [{"point": "the reactants' complex", "molecules": "Si₄H₁₃N₂O₂⁺ + H₂PO₄⁻ + 3 H₂O", "free_energy_at_25_C_kJ_per_mol": {"ωB97M-V": 9.1, "PBE0-D3(BJ)": -1.9, "r²SCAN-D4": 0.7, "LC-ωPBE-D3(BJ)": 3.7, "ωB97M-V in C-PCM": 9.9}, "energy_without_thermal_terms_by_ωB97M-V_kJ_per_mol": -61.7, "centre": "Si2", "centre's_charge": 1.89, "centre's_neighbours": [{"atoms": "Si2–N7", "group": "NH(Si), which leaves", "length_ang": 1.681, "bond_order": 0.83, "charge": -1.21, "hydrogen_bonds_accepted": 0}, {"atoms": "Si2–N1", "group": "NH₃", "length_ang": 1.806, "bond_order": 0.57, "charge": -0.82, "hydrogen_bonds_accepted": 0, "angle_from_the_leaving_atom": 108}, {"atoms": "Si2–O3", "group": "O(Si)", "length_ang": 1.613, "bond_order": 0.76, "charge": -1.0, "hydrogen_bonds_accepted": 0, "angle_from_the_leaving_atom": 115}, {"atoms": "Si2–O5", "group": "O(Si)", "length_ang": 1.608, "bond_order": 0.77, "charge": -1.0, "hydrogen_bonds_accepted": 0, "angle_from_the_leaving_atom": 110}], "imaginary_modes_counted_as_real_per_cm": ["12i"]}, {"point": "saddle 1", "what": "Between the two ends of its descents, Si2–O11 forms.", "unstable_mode_per_cm": "62i", "that_mode_mostly_changes": ["Si2–O11"], "free_energy_at_25_C_kJ_per_mol": {"ωB97M-V": 23.8, "PBE0-D3(BJ)": 22.1, "r²SCAN-D4": 20.4, "LC-ωPBE-D3(BJ)": 22.5, "ωB97M-V in C-PCM": 21.3}, "energy_without_thermal_terms_by_ωB97M-V_kJ_per_mol": -60.4, "centre": "Si2", "centre's_charge": 1.85, "centre's_neighbours": [{"atoms": "Si2–N7", "group": "NH(Si), which leaves", "length_ang": 1.686, "bond_order": 0.85, "charge": -1.18, "hydrogen_bonds_accepted": 0}, {"atoms": "Si2–N1", "group": "NH₃", "length_ang": 1.832, "bond_order": 0.56, "charge": -0.78, "hydrogen_bonds_accepted": 0, "angle_from_the_leaving_atom": 116}, {"atoms": "Si2–O3", "group": "O(Si)", "length_ang": 1.621, "bond_order": 0.76, "charge": -1.0, "hydrogen_bonds_accepted": 0, "angle_from_the_leaving_atom": 123}, {"atoms": "Si2–O5", "group": "O(Si)", "length_ang": 1.649, "bond_order": 0.68, "charge": -1.02, "hydrogen_bonds_accepted": 0, "angle_from_the_leaving_atom": 102}, {"atoms": "Si2–O11", "group": "O(P)", "length_ang": 2.462, "bond_order": 0.15, "charge": -1.04, "hydrogen_bonds_accepted": 0, "angle_from_the_leaving_atom": 84}]}, {"point": "intermediate 1", "what": "an adduct", "molecules": "Si₄H₁₅PN₂O₆ + 3 H₂O", "free_energy_at_25_C_kJ_per_mol": {"ωB97M-V": -6.4, "PBE0-D3(BJ)": -9.6, "r²SCAN-D4": -13.6, "LC-ωPBE-D3(BJ)": -12.2, "ωB97M-V in C-PCM": -8.3}, "energy_without_thermal_terms_by_ωB97M-V_kJ_per_mol": -96.2, "centre": "Si2", "centre's_charge": 1.8, "centre's_neighbours": [{"atoms": "Si2–N7", "group": "NH(Si), which leaves", "length_ang": 1.718, "bond_order": 0.8, "charge": -1.17, "hydrogen_bonds_accepted": 0}, {"atoms": "Si2–N1", "group": "NH₃", "length_ang": 1.996, "bond_order": 0.43, "charge": -0.76, "hydrogen_bonds_accepted": 0, "angle_from_the_leaving_atom": 89}, {"atoms": "Si2–O3", "group": "O(Si)", "length_ang": 1.751, "bond_order": 0.54, "charge": -1.0, "hydrogen_bonds_accepted": 1, "angle_from_the_leaving_atom": 91}, {"atoms": "Si2–O5", "group": "O(Si)", "length_ang": 1.652, "bond_order": 0.68, "charge": -1.0, "hydrogen_bonds_accepted": 0, "angle_from_the_leaving_atom": 125}, {"atoms": "Si2–O13", "group": "O(P)", "length_ang": 1.703, "bond_order": 0.59, "charge": -0.97, "hydrogen_bonds_accepted": 0, "angle_from_the_leaving_atom": 119}]}, {"point": "saddle 2", "what": "Between the two ends of its descents, H25 moves from O16 to N7 and H36 moves from O13 to O16.", "unstable_mode_per_cm": "925i", "that_mode_mostly_changes": ["N7–H25", "O16–H25"], "free_energy_at_25_C_kJ_per_mol": {"ωB97M-V": 17.4, "PBE0-D3(BJ)": 5.6, "r²SCAN-D4": 1.5, "LC-ωPBE-D3(BJ)": 4.5, "ωB97M-V in C-PCM": 27.5}, "energy_without_thermal_terms_by_ωB97M-V_kJ_per_mol": -66.6, "centre": "Si2", "centre's_charge": 1.82, "centre's_neighbours": [{"atoms": "Si2–N7", "group": "NH(Si), which leaves", "length_ang": 1.796, "bond_order": 0.64, "charge": -1.07, "hydrogen_bonds_accepted": 1}, {"atoms": "Si2–N1", "group": "NH₃", "length_ang": 1.976, "bond_order": 0.44, "charge": -0.76, "hydrogen_bonds_accepted": 0, "angle_from_the_leaving_atom": 89}, {"atoms": "Si2–O3", "group": "O(Si)", "length_ang": 1.722, "bond_order": 0.57, "charge": -1.01, "hydrogen_bonds_accepted": 0, "angle_from_the_leaving_atom": 90}, {"atoms": "Si2–O5", "group": "O(Si)", "length_ang": 1.656, "bond_order": 0.71, "charge": -1.01, "hydrogen_bonds_accepted": 0, "angle_from_the_leaving_atom": 123}, {"atoms": "Si2–O11", "group": "O(P)", "length_ang": 1.665, "bond_order": 0.66, "charge": -0.97, "hydrogen_bonds_accepted": 0, "angle_from_the_leaving_atom": 117}], "other_changing_bonds": [{"atoms": "N7–H25", "length_ang": 1.352, "bond_order": 0.38}, {"atoms": "O13–H36", "length_ang": 1.485, "bond_order": 0.21}, {"atoms": "O16–H25", "length_ang": 1.184, "bond_order": 0.46}, {"atoms": "O16–H36", "length_ang": 1.042, "bond_order": 0.62}]}, {"point": "intermediate 2", "what": "an adduct", "molecules": "Si₄H₁₅PN₂O₆ + 3 H₂O", "free_energy_at_25_C_kJ_per_mol": {"ωB97M-V": -15.3, "PBE0-D3(BJ)": -19.7, "r²SCAN-D4": -21.6, "LC-ωPBE-D3(BJ)": -23.3, "ωB97M-V in C-PCM": -12.3}, "energy_without_thermal_terms_by_ωB97M-V_kJ_per_mol": -105.1, "centre": "Si2", "centre's_charge": 1.85, "centre's_neighbours": [{"atoms": "Si2–N7", "group": "NH₂(Si), which leaves", "length_ang": 1.957, "bond_order": 0.45, "charge": -0.94, "hydrogen_bonds_accepted": 0}, {"atoms": "Si2–N1", "group": "NH₃", "length_ang": 1.942, "bond_order": 0.46, "charge": -0.76, "hydrogen_bonds_accepted": 0, "angle_from_the_leaving_atom": 178}, {"atoms": "Si2–O3", "group": "O(Si)", "length_ang": 1.638, "bond_order": 0.7, "charge": -1.01, "hydrogen_bonds_accepted": 0, "angle_from_the_leaving_atom": 90}, {"atoms": "Si2–O5", "group": "O(Si)", "length_ang": 1.628, "bond_order": 0.71, "charge": -1.01, "hydrogen_bonds_accepted": 0, "angle_from_the_leaving_atom": 90}, {"atoms": "Si2–O12", "group": "O(P)", "length_ang": 1.658, "bond_order": 0.67, "charge": -0.99, "hydrogen_bonds_accepted": 0, "angle_from_the_leaving_atom": 91}]}, {"point": "saddle 3", "what": "Between the two ends of its descents, Si2–N7 breaks.", "unstable_mode_per_cm": "100i", "that_mode_mostly_changes": ["Si2–N7"], "free_energy_at_25_C_kJ_per_mol": {"ωB97M-V": -3.1, "PBE0-D3(BJ)": -4.8, "r²SCAN-D4": -5.6, "LC-ωPBE-D3(BJ)": -5.9, "ωB97M-V in C-PCM": 4.0}, "energy_without_thermal_terms_by_ωB97M-V_kJ_per_mol": -82.5, "centre": "Si2", "centre's_charge": 1.91, "centre's_neighbours": [{"atoms": "Si2–N7", "group": "NH₂(Si), which leaves", "length_ang": 2.647, "bond_order": 0.14, "charge": -0.99, "hydrogen_bonds_accepted": 0}, {"atoms": "Si2–N1", "group": "NH₃", "length_ang": 1.841, "bond_order": 0.55, "charge": -0.8, "hydrogen_bonds_accepted": 0, "angle_from_the_leaving_atom": 177}, {"atoms": "Si2–O3", "group": "O(Si)", "length_ang": 1.603, "bond_order": 0.77, "charge": -1.0, "hydrogen_bonds_accepted": 0, "angle_from_the_leaving_atom": 81}, {"atoms": "Si2–O5", "group": "O(Si)", "length_ang": 1.602, "bond_order": 0.77, "charge": -1.0, "hydrogen_bonds_accepted": 0, "angle_from_the_leaving_atom": 82}, {"atoms": "Si2–O13", "group": "O(P)", "length_ang": 1.623, "bond_order": 0.72, "charge": -0.98, "hydrogen_bonds_accepted": 0, "angle_from_the_leaving_atom": 78}]}, {"point": "the products' complex", "molecules": "Si₃H₉PNO₆⁻ + SiH₆N⁺ + 3 H₂O", "free_energy_at_25_C_kJ_per_mol": {"ωB97M-V": -28.7, "PBE0-D3(BJ)": -35.8, "r²SCAN-D4": -37.4, "LC-ωPBE-D3(BJ)": -32.8, "ωB97M-V in C-PCM": -23.0}, "energy_without_thermal_terms_by_ωB97M-V_kJ_per_mol": -104.5, "centre": "Si2", "centre's_charge": 1.9, "centre's_neighbours": [{"atoms": "Si2–N7", "group": "NH₃(Si), which leaves", "length_ang": 4.412, "bond_order": 0, "charge": -0.8, "hydrogen_bonds_accepted": 0}, {"atoms": "Si2–N1", "group": "NH₂", "length_ang": 1.708, "bond_order": 0.8, "charge": -1.03, "hydrogen_bonds_accepted": 1}, {"atoms": "Si2–O3", "group": "O(Si)", "length_ang": 1.617, "bond_order": 0.75, "charge": -1.01, "hydrogen_bonds_accepted": 0}, {"atoms": "Si2–O5", "group": "O(Si)", "length_ang": 1.622, "bond_order": 0.74, "charge": -1.01, "hydrogen_bonds_accepted": 0}, {"atoms": "Si2–O13", "group": "O(P)", "length_ang": 1.645, "bond_order": 0.68, "charge": -0.99, "hydrogen_bonds_accepted": 0}]}], "net_reaction": {"about": "That bond's reaction with the neutral reagent, between separate molecules in the continuum with no explicit water, each at 1 mol/L but for water, which is pure. The form of N[Si](O[SiH3])(O[SiH3])OP(=O)(O)O that is used has NH₃(Si) and O(P) in place of the named form's NH₂(Si) and OH(P), since none was found that is clearly lower by ωB97M-V. Against eight measured equilibria, ωB97M-V's net reactions are 28 kJ/mol (109%) too favourable for the four in which HF replaces a borate's OH, and 6 (47%) off on average for the rest.", "smiles": "N[Si](N[SiH3])(O[SiH3])O[SiH3] + O=P(O)(O)O >> N[SiH3] + N[Si](O[SiH3])(O[SiH3])OP(=O)(O)O", "free_energy_at_25_C_kJ_per_mol": {"ωB97M-V": -38.9, "PBE0-D3(BJ)": -40.6, "r²SCAN-D4": -45.0, "LC-ωPBE-D3(BJ)": -40.3, "CCSD(T)": -40.7, "ωB97M-V in C-PCM": -33.9}, "energy_without_thermal_terms_by_ωB97M-V_kJ_per_mol": -52.3}, "starts_in_the_search": 10486, "series": ["Si–NHSiH₃, with NH₂ or OSiH₃ on the centre, in which what changes is the number of OSiH₃ groups on the centre", "Si(OSiH₃)₂(NH₂)–NHSiH₃ with each etchant"], "structures_ang": {"the separate cluster": ["N -2.306 1.366 0.286", "Si -0.895 0.457 0.051", "N -1.250 -1.200 -0.150", "Si -0.404 -2.537 0.558", "O 0.185 0.458 1.293", "Si 1.678 0.960 1.764", "O -0.136 1.143 -1.232", "Si 0.898 0.785 -2.461", "H -2.970 1.105 1.011", "H -2.308 2.371 0.128", "H -2.029 -1.437 -0.765", "H -0.885 -3.776 -0.101", "H -0.645 -2.656 2.021", "H 1.062 -2.414 0.361", "H 2.256 -0.073 2.655", "H 2.553 1.147 0.580", "H 1.569 2.243 2.499", "H 1.756 1.967 -2.706", "H 1.743 -0.380 -2.103", "H 0.127 0.470 -3.688"], "the reactants' complex": ["N 0.094 1.190 -1.377", "Si 1.489 0.225 -0.759", "O 2.335 1.297 0.099", "Si 2.892 1.831 1.561", "O 2.301 -0.295 -2.046", "Si 3.650 -0.391 -2.994", "N 0.875 -1.075 0.112", "Si 0.935 -2.769 -0.254", "O -0.594 1.882 3.355", "P -1.391 1.331 2.073", "O -0.962 2.198 0.924", "O -1.179 -0.155 1.922", "O -2.903 1.625 2.486", "O -1.769 -0.673 -2.395", "O -4.648 0.420 0.901", "O -2.724 -1.359 0.085", "H 0.359 1.950 -2.015", "H -0.602 0.574 -1.865", "H 2.292 3.154 1.841", "H 2.518 0.863 2.617", "H 4.365 1.950 1.476", "H 3.961 -1.822 -3.207", "H 4.780 0.283 -2.313", "H 3.365 0.269 -4.288", "H 0.201 -0.810 0.852", "H 0.092 -3.137 -1.423", "H 2.328 -3.178 -0.558", "H 0.441 -3.505 0.934", "H -2.115 -0.987 -1.523", "H -0.728 1.354 4.161", "H -2.113 -0.986 0.778", "H -3.591 1.176 1.902", "H -1.282 -1.430 -2.755", "H -0.400 1.626 -0.548", "H -5.366 -0.011 1.390", "H -4.086 -0.316 0.556", "H -2.820 -2.301 0.292"], "saddle 1": ["N -0.140 1.593 -1.369", "Si 1.098 0.334 -0.877", "O 2.447 1.071 -0.361", "Si 3.106 1.741 1.002", "O 1.493 -0.212 -2.381", "Si 2.785 -0.324 -3.396", "N 0.488 -1.061 -0.152", "Si 0.405 -2.623 -0.906", "O -0.118 1.733 3.699", "P -0.509 0.947 2.355", "O 0.326 1.416 1.196", "O -0.416 -0.515 2.690", "O -2.025 1.397 2.136", "O -2.700 0.935 -0.383", "O -3.140 -1.694 -0.377", "O -2.329 -2.311 2.137", "H -1.108 1.335 -1.059", "H 0.056 2.503 -0.938", "H 2.581 3.098 1.259", "H 2.949 0.865 2.183", "H 4.555 1.857 0.698", "H 2.380 -1.171 -4.541", "H 3.938 -0.943 -2.699", "H 3.172 1.022 -3.883", "H 0.186 -1.022 0.826", "H -0.463 -2.626 -2.109", "H 1.743 -3.117 -1.322", "H -0.154 -3.557 0.100", "H -2.920 -0.040 -0.430", "H -0.077 2.699 3.596", "H -1.647 -1.627 2.373", "H -2.339 1.257 1.192", "H -3.466 1.406 -0.745", "H -0.164 1.725 -2.387", "H -4.072 -1.941 -0.464", "H -2.885 -1.956 0.547", "H -3.037 -2.197 2.788"], "intermediate 1": ["N -1.139 0.141 1.757", "Si 0.269 0.626 0.428", "O 1.524 0.978 -0.741", "Si 1.437 1.881 -2.114", "O -0.884 1.420 -0.449", "Si -2.346 2.021 -0.855", "N 1.193 1.325 1.697", "Si 2.735 2.097 1.524", "O 1.285 -2.263 -1.871", "P 0.033 -2.093 -0.952", "O -1.189 -1.735 -1.725", "O -0.081 -3.468 -0.196", "O 0.381 -1.052 0.157", "O 3.358 -1.006 -1.045", "O -2.169 -3.536 1.357", "O -3.161 -1.317 0.119", "H -1.929 -0.341 1.303", "H -0.783 -0.494 2.477", "H 2.805 1.914 -2.690", "H 1.006 3.274 -1.843", "H 0.520 1.280 -3.114", "H -3.266 2.005 0.310", "H -2.931 1.221 -1.956", "H -2.170 3.422 -1.311", "H 0.826 1.316 2.647", "H 2.715 3.260 0.601", "H 3.098 2.601 2.876", "H 3.815 1.181 1.081", "H 2.158 -1.847 -1.530", "H -1.527 0.953 2.246", "H -0.878 -3.531 0.434", "H 3.720 -1.333 -0.207", "H 2.824 -0.206 -0.812", "H -1.938 -3.314 2.273", "H -2.656 -2.747 1.011", "H -2.587 -1.434 -0.677", "H -4.066 -1.198 -0.206"], "saddle 2": ["N 0.626 1.690 -1.287", "Si 0.471 0.465 0.256", "O 0.383 -0.564 1.635", "Si -0.270 -2.033 1.941", "O -0.197 1.761 1.041", "Si -0.937 1.904 2.513", "N 2.241 0.178 0.160", "Si 3.119 -0.050 1.700", "O -0.918 -0.187 -3.131", "P -0.895 -1.302 -1.986", "O -0.500 -0.527 -0.663", "O -2.265 -1.872 -1.769", "O 0.216 -2.257 -2.349", "O -2.325 1.845 -2.114", "O -3.687 0.115 -0.486", "O 2.448 -1.946 -1.208", "H 1.045 1.275 -2.125", "H -0.312 2.014 -1.560", "H 0.062 -2.389 3.343", "H -1.747 -2.017 1.791", "H 0.286 -3.077 1.042", "H -2.060 0.944 2.638", "H -1.473 3.285 2.575", "H 0.018 1.707 3.627", "H 2.361 -0.968 -0.547", "H 4.532 0.281 1.392", "H 3.036 -1.462 2.125", "H 2.626 0.863 2.750", "H 1.172 2.525 -1.056", "H 2.752 0.833 -0.441", "H -2.893 1.330 -1.485", "H -2.933 2.383 -2.644", "H -1.516 0.582 -2.908", "H -3.233 -0.671 -0.881", "H -3.362 0.155 0.427", "H 1.539 -2.104 -1.691", "H 2.592 -2.710 -0.624"], "intermediate 2": ["N 0.567 -0.561 2.084", "Si -0.426 -0.158 0.464", "O -1.846 -0.174 1.280", "Si -2.909 0.472 2.352", "O 0.117 -1.523 -0.239", "Si 0.519 -3.095 -0.443", "N -1.387 0.294 -1.179", "Si -2.877 -0.649 -1.533", "O 2.761 2.114 0.252", "P 1.424 2.013 -0.615", "O 1.623 1.136 -1.822", "O 0.418 1.266 0.384", "O 0.919 3.407 -0.837", "O 3.328 -0.384 1.039", "O -1.817 3.171 -0.979", "O 3.095 -1.102 -1.554", "H 0.289 -1.443 2.526", "H 1.577 -0.618 1.874", "H -3.479 1.725 1.804", "H -2.216 0.763 3.632", "H -3.988 -0.516 2.576", "H 0.725 -3.358 -1.884", "H 1.753 -3.414 0.313", "H -0.588 -3.946 0.059", "H -0.712 0.220 -1.951", "H -3.982 -0.020 -0.785", "H -2.663 -2.048 -1.117", "H -3.125 -0.574 -2.990", "H 3.069 1.225 0.592", "H -1.630 1.308 -1.140", "H 2.552 -0.284 -1.716", "H 4.178 -0.606 1.447", "H -0.847 3.365 -0.962", "H 0.460 0.168 2.797", "H -2.140 3.570 -1.800", "H 3.912 -0.965 -2.056", "H 3.345 -0.779 0.126"], "saddle 3": ["N 1.675 1.014 -1.537", "Si 0.544 -0.170 -0.697", "O 0.358 -1.240 -1.876", "Si -0.541 -1.955 -3.060", "O 1.469 -0.610 0.535", "Si 1.928 -0.554 2.119", "N -1.178 -1.785 0.499", "Si -0.597 -3.401 0.778", "O -1.346 3.233 -0.626", "P -1.075 2.155 0.377", "O 0.010 2.361 1.394", "O -2.451 1.785 1.081", "O -0.727 0.809 -0.450", "O 2.455 2.965 0.413", "O -0.061 2.764 -3.004", "O -2.142 -0.099 2.932", "H 2.088 1.703 -0.868", "H 2.455 0.550 -2.015", "H -1.845 -2.384 -2.503", "H 0.216 -3.124 -3.554", "H -0.760 -0.982 -4.156", "H 2.788 -1.732 2.368", "H 2.697 0.686 2.365", "H 0.738 -0.599 2.996", "H -1.436 -1.265 1.345", "H -0.145 -3.965 -0.517", "H 0.544 -3.320 1.720", "H -1.608 -4.328 1.356", "H -1.406 0.088 3.537", "H 1.154 1.581 -2.242", "H -2.362 1.103 1.808", "H 1.584 2.809 0.863", "H 3.120 2.632 1.034", "H -0.682 2.308 -3.592", "H -0.583 2.967 -2.187", "H -2.904 -0.279 3.504", "H -1.973 -1.721 -0.140"], "the products' complex": ["N 2.095 1.412 -1.363", "Si 1.168 1.353 0.071", "O 2.184 1.465 1.323", "Si 2.397 1.447 2.960", "O 0.029 2.506 0.118", "Si -1.535 2.855 0.514", "N -0.202 -1.914 -2.559", "Si -1.198 -0.530 -3.202", "O -0.542 -2.371 0.167", "P 0.539 -1.522 0.797", "O 0.270 -1.297 2.344", "O 1.956 -1.972 0.627", "O 0.337 -0.065 0.152", "O -3.009 -1.262 0.357", "O 2.503 -1.351 -2.057", "O -2.127 -0.292 2.753", "H 1.621 1.729 -2.210", "H -2.598 -0.705 3.493", "H 3.023 0.166 3.356", "H 1.094 1.614 3.643", "H 3.295 2.571 3.312", "H -2.433 1.786 0.021", "H -1.880 4.142 -0.130", "H -1.662 2.980 1.984", "H -0.298 -2.766 -3.126", "H -0.780 -0.346 -4.604", "H -0.882 0.639 -2.366", "H -2.607 -0.949 -3.083", "H 0.832 -1.695 -2.509", "H -0.645 -0.923 2.555", "H -0.456 -2.171 -1.567", "H -3.675 -1.965 0.404", "H -2.144 -1.731 0.231", "H -2.583 -0.619 1.935", "H 2.458 -1.714 -1.143", "H 3.004 1.871 -1.299", "H 2.451 -0.376 -1.900"]}, "run_times": ["search by a learned potential (OrbMol-v2) plus a model of solvation (37 atoms): 1,031 s on 32 vCPUs (AMD EPYC).", "convergence of saddles, with the descents to their ends, by B3LYP-D4 in C-PCM water, in PySCF, 3 runs (37 atoms): 1,372 to 2,128 s each on 16 vCPUs (AMD EPYC).", "relaxation of the lowest candidates by B3LYP-D4 in C-PCM water, in PySCF, 4 runs (37 atoms): 1,224 to 1,654 s each on 16 vCPUs (AMD EPYC).", "vibrations by B3LYP-D4 in C-PCM water, in PySCF, 14 runs (37 atoms): 895 to 1,513 s each on 32 vCPUs (AMD EPYC, Intel Xeon).", "search by a learned potential (OrbMol-v2) plus a model of solvation, 3 runs (17 to 21 atoms): 245 to 428 s each on 16 vCPUs (AMD EPYC, Intel Xeon).", "relaxation of the lowest candidates by B3LYP-D4 in C-PCM water, in PySCF, 2 runs (20 to 21 atoms): 224 to 373 s each on 8 vCPUs (AMD EPYC, Intel Xeon).", "vibrations by B3LYP-D4 in C-PCM water, in PySCF, 3 runs (17 to 21 atoms): 212 to 763 s each on 16 vCPUs (AMD EPYC, Intel Xeon).", "relaxation of the lowest candidates by B3LYP-D4 in C-PCM water, in PySCF, 3 runs (7 to 17 atoms): 19 to 276 s each on 4 vCPUs (AMD EPYC).", "search by a learned potential (OrbMol-v2) plus a model of solvation, 2 runs (7 to 8 atoms): 22 to 161 s each on 4 vCPUs (AMD EPYC).", "vibrations by B3LYP-D4 in C-PCM water, in PySCF, 2 runs (7 to 8 atoms): 32 to 79 s each on 4 vCPUs (AMD EPYC).", "def2-TZVPD single points in PySCF, in four functionals in SMD water, and in ωB97M-V also in C-PCM and a vacuum, 7 runs (37 atoms): 1,182 to 1,546 s each on 8 vCPUs (AMD EPYC, Intel Xeon).", "def2-TZVPD single points in PySCF, in four functionals in SMD water, and in ωB97M-V also in C-PCM and a vacuum, 5 runs (7 to 21 atoms): 45 to 628 s each on 4 vCPUs (AMD EPYC)."]}